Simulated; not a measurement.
{"formula": "Sr2Rh", "space_group": "Fm-3m", "property": "relaxed structure and formation energy", "method": {"name": "r²SCAN", "program": "dft", "known_error": "On alloys and other crystals with few anions or none in our tests, it missed measured formation enthalpies by 0.05 eV per atom and volumes by 1.5% on average. Its competing phases and elements may have used one too. Put on one zero, their energies agreed within 0.13 meV per atom in nine of ten, but about one magnetic run in fifty ended in another state."}, "notes": ["A learned potential took the relaxation's first steps, and DFT finished it. No distortion of lower symmetry was looked for, except any that an order of spins or orbitals brings, so the crystal may be unstable against one.", "The hull is built from a list of measured and predicted phases of these elements, in the same method. Most of those were relaxed by a learned potential and then loosely by DFT, which in a few left the potential's cell as it was.", "In our tests the cohesive energies of 22 transition metals missed by 0.4 eV per atom on average, and a compound carries its elements' errors in proportion.", "The states at the Fermi level are averaged over about 0.1 eV.", "The formation energy is relative to fcc Sr (ferromagnetic in r²SCAN, unlike the real metal; the moments lower it by about 8 meV per atom) and fcc Rh.", "A real form can lie above another if it is made at high pressure or temperature. DFT can also misrank two forms, as r²SCAN puts rutile above anatase, and hcp Co above bcc."], "values": {"formation_energy_eV_per_atom": -0.112, "energy_above_hull_meV_per_atom": 94, "cohesive_energy_eV_per_atom": 3.12, "band_gap_eV": 0.0, "states_at_fermi_level_per_eV_per_atom": 1.11, "unenhanced_sommerfeld_coefficient_mJ_per_K2_per_mol_of_atoms": 2.62, "density_g_per_cm3": 4.78, "volume_Å3_per_atom": 32.24, "magnetic_order": "none", "list_of_orders": [{"order": "parallel spins", "energy_meV_per_magnetic_atom": -10.2}, {"order": "no moments", "energy_meV_per_magnetic_atom": 0}], "dimensions_of_bonding": 3, "is_polar": false, "nearest_neighbours_Å": {"Sr–Rh": 3.16}, "neighbours": {"Sr": "4 Rh at 3.16 Å and 6 Sr at 3.64 Å", "Rh": "8 Sr at 3.16 Å [cube]"}, "lowest_mixture_of_other_formulas": [{"formula": "Sr5Rh2", "space_group": "C2/c", "share_of_atoms": 0.875, "formation_energy_eV_per_atom": -0.195, "structure_is_from": "Alexandria"}, {"formula": "SrRh2", "space_group": "Fd-3m", "share_of_atoms": 0.125, "formation_energy_eV_per_atom": -0.278, "structure_is_from": "the Materials Project"}], "energy_above_that_mixture_meV_per_atom": 94}, "structure": {"cell": {"a": 7.287}, "sites": [["Sr", "8c", 0.25, 0.25, 0.25], ["Rh", "4a", 0, 0, 0]], "relaxed_in": "r²SCAN", "before_relaxation": {"source": "a calculated one from the Materials Project", "space_group": "Fm-3m", "cell": {"a": 7.302}, "sites": [["Sr", "8c", 0.25, 0.25, 0.25], ["Rh", "4a", 0, 0, 0]]}}, "notes_on_the_results": {"notes": ["Another structure of this formula, one from Alexandria in space group Pnma, lies 29 meV per atom below the crystal. That structure has a formation energy of −0.141 eV per atom and 30.1 Å³ per atom, and is listed with 12 atoms in its primitive cell. On its own mesh of k-points, that structure's gap is zero in r²SCAN.", "The relaxed crystal is itself among the listed phases, one from the Materials Project, and the Materials Project or the COD lists a sample in its space group.", "This is the lowest state found from eight collinear starts. The list's distances and energies, per Rh, are from rougher runs with fewer k-points, on the structure relaxed from parallel spins. With the two compared states relaxed and with the full k-points, the lowest of them loses its moments. The list leaves out further states, from −3.2 up."]}, "run_times": {"relaxation_and_ground_state": ["r²SCAN single point, 12 runs: from 3 s (3 atoms, 432 k-points, light settings) to 22 s (6 atoms, 216 k-points, spin-polarised, light settings) on 4 vCPUs (AMD EPYC), summing to 93 s.", "r²SCAN single point, 2 runs (6 atoms, 1,372 k-points, spin-polarised): 12 to 13 s each on 16 vCPUs (AMD EPYC).", "r²SCAN relaxation, 3 runs (3 atoms): from 4 s (7×7×7 k-mesh, 2 steps) to 13 s (14×14×14 k-mesh, 4 steps) on 4 vCPUs (AMD EPYC), summing to 28 s.", "r²SCAN relaxation, 2 runs (3 atoms, spin-polarised, 4 steps): 9 s (13×13×13 k-mesh) and 11 s (14×14×14 k-mesh) on 16 vCPUs (AMD EPYC).", "r²SCAN single point with band energies (3 atoms, 8×8×8 k-mesh, bands at 96 k-points): 7 s on 4 vCPUs (AMD EPYC).", "Together these used 21 vCPU-minutes."]}}